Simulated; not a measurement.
{"material": "amorphous La₅₈Nb₄₂ oxide", "nominal_atomic_percent": {"La": 19.86, "Nb": 14.38, "O": 65.75}, "how_its_cells_were_made": "The learned potential PET-MAD-S 1.6 cooled 6 melts of about 99 atoms (starting temperature 3400 to 4300 K) at 75 to 94 K/ps, with its pressure corrected to DFT's, to 45% of their starting temperature, and then to 300 K in a few ps. VASP, in r²SCAN+rVV10 without spin, then relaxed each glass's atoms and volume at 0 K. Springs kept the hot anions from pairing. So fast a quench leaves more disorder than a real glass has, and the composition may really crystallise or unmix.", "cell": "Number 4 of 6. One cell's values scatter about the glass's.", "atoms_in_the_cell": {"La": 20, "Nb": 14, "O": 65}, "structure": {"method": "A learned potential's quench, last relaxed in r²SCAN+rVV10 by our DFT code.", "cubic_cell_side_angstrom": 11.445, "positions_angstrom": {"La": [[4.15, 6.19, 2.54], [5.51, 0.54, 10.4], [9.99, 7.43, 5.69], [6.12, 9.04, 4.35], [8.77, 9.05, 1.69], [10.28, 5.74, 0.48], [0.76, 10.46, 0.9], [9.16, 1.74, 10.39], [8.5, 8.71, 8.87], [0.13, 5.19, 8.3], [3.38, 1.65, 2.13], [6.15, 7.44, 11.2], [8.07, 5.23, 3.15], [4.05, 4.1, 8.84], [3.5, 6.54, 6.04], [0.58, 4.59, 4.65], [8.99, 2.82, 5.91], [0.17, 0.55, 7.63], [4.62, 0.97, 6.78], [2.6, 9.89, 4.63]], "Nb": [[5.24, 3.64, 4.67], [2.05, 6.91, 11.06], [1.02, 1.34, 4.53], [4.09, 9.55, 1.42], [0.79, 7.49, 2.94], [0.41, 8.8, 9.16], [5.03, 9.13, 7.7], [1.01, 2.59, 10.5], [6.97, 1.18, 2.69], [9.85, 10.93, 4.27], [9.84, 2.43, 2.1], [7.02, 4.35, 11.28], [8.09, 0.12, 7.5], [6.81, 6.11, 6.36]], "O": [[8.64, 6.8, 1.67], [5.66, 1.38, 1.38], [4.24, 3.76, 3.1], [5.31, 5.61, 4.53], [4.46, 1.94, 8.9], [2.49, 2.66, 0.17], [10.5, 1.52, 3.69], [4.67, 10.18, 5.93], [1.19, 9.95, 7.98], [0.09, 2.37, 5.9], [5.35, 5.42, 7.36], [7.43, 10.9, 3.14], [8.43, 1.16, 1.32], [10.66, 9.73, 10.16], [8.79, 3.7, 0.78], [2.5, 5.7, 9.77], [2.24, 8.86, 2.2], [4.44, 10.55, 2.98], [5.35, 9.83, 0.08], [1.8, 8.8, 10.56], [8.07, 2.67, 3.36], [1.58, 5.42, 6.64], [0.36, 0.9, 10.03], [0.72, 8.44, 4.55], [4.69, 10.75, 8.57], [1.63, 0.17, 3.06], [11.14, 8.25, 1.52], [3.09, 11.05, 0.68], [6.09, 8.26, 9.01], [0.0, 10.99, 5.22], [8.08, 8.7, 11.04], [1.61, 3.1, 8.82], [8.75, 0.48, 5.46], [7.11, 4.24, 5.49], [8.19, 6.65, 7.44], [11.11, 1.93, 0.84], [9.5, 1.74, 8.02], [1.76, 2.77, 3.64], [7.07, 10.01, 7.15], [9.12, 9.23, 4.39], [11.02, 3.86, 10.38], [2.33, 0.7, 5.75], [1.38, 6.12, 1.17], [8.11, 5.65, 10.54], [5.42, 5.03, 10.51], [10.31, 10.72, 2.41], [10.2, 4.97, 6.16], [5.65, 8.18, 2.13], [7.77, 6.88, 4.78], [3.93, 8.01, 4.29], [10.36, 4.13, 2.72], [10.77, 6.47, 3.59], [5.71, 1.77, 4.19], [3.44, 8.22, 7.65], [5.78, 7.74, 6.31], [6.37, 5.03, 1.53], [7.75, 0.03, 9.42], [3.75, 7.51, 0.41], [4.1, 3.34, 6.04], [10.82, 7.68, 7.95], [2.07, 6.15, 3.7], [0.19, 6.85, 10.22], [7.01, 2.64, 10.43], [6.94, 1.55, 6.97], [9.71, 10.49, 7.58]]}}, "density": {"method": "The volume that VASP's r²SCAN+rVV10 gave after the learned potential's quench.", "known_error": "It was 4% from the measured density (root mean square) in 45 oxide glasses and dense films.", "g_per_cm3": 5.67}, "thermal_conductivity": {"method": "Calculated by the harmonic theory of Allen and Feldman, in r²SCAN+rVV10 without spin, by our plane-wave PAW DFT code. That relaxed the cell's atoms again at its volume, to 0.003 eV/Å, and found its force constants by perturbation theory, at 500 eV and Γ. They were interpolated to 4×4×4 wavevectors, with the long-ranged forces of the Born charges. A mode's diffusivity sums its couplings to the others by the heat flux, and we gave that sum's delta function a Gaussian's standard deviation of 0.94 meV, which is four spacings of the lower half of the modes. The modes have Bose–Einstein statistics, and the structure is frozen at every temperature. Anharmonicity, the long free paths of sound waves, any electrons' heat and a film's interfaces are left out.", "known_error": "It usually reads low, and it failed its check on films. For about 55 bulk oxide glasses at room temperature, it gave a median 0.8 of the measured value, and 0.65 to 1.1 for eight in ten. About a quarter of those were measured as diffusivities, which we multiplied by our own heat capacities. For 19 oxide and nitride films the median was 0.8 too, but that range was 0.5 to 1.6, and it predicted the changes between one laboratory's films no better than assuming none. In–Zn and In–Ga–Zn oxides read 0.45 to 0.75, and no oxide of Hf or Zr could be checked. Other temperatures are nearly unchecked, and the cold values can be much lower still, as Si₃N₄'s was at 100 K.", "cautions": ["Some of these results are doubtful; see the notes after them."], "at_300_k_w_per_m_k": 0.689, "along_x_y_and_z_at_300_k_w_per_m_k": [0.673, 0.724, 0.67], "by_temperature_w_per_m_k": {"100 K": 0.38, "150 K": 0.5, "200 K": 0.586, "250 K": 0.646, "300 K": 0.689, "400 K": 0.743, "500 K": 0.773, "600 K": 0.79}, "notes_on_the_results": {"cautions": ["In this cell, some interpolated modes away from Γ are imaginary, and are left out."]}}, "dielectric_response": {"method": "Perturbation theory in r²SCAN+rVV10 by our DFT code, on a shifted 2×2×2 mesh, with the ions' part from the harmonic modes at Γ. One soft mode can dominate that part in a cell.", "known_error": "These weren't themselves checked against measurements. In 356 oxide cells both constants were a median 2% above those of a method in VASP, whose static constant erred by about 25% against measured oxides. That one was 1.6 to 1.8 times too high for five of nine films with much La or Zr, and only 0.4 to 0.6 of the four highest measured constants, those of Nb₂O₅, SrTa₂O₆, LaLuO₃ and a bismuth borate.", "electronic_dielectric_constant": 4.3, "static_dielectric_constant": 23.4, "mean_born_charges_e": {"La": 4.28, "Nb": 5.33, "O": -2.47}}, "run_times": ["r²SCAN+rVV10 relaxation, perturbation theory with a field and Allen–Feldman sums in our DFT code (99 atoms): 647 s on 16 vCPUs (AMD EPYC)."]}